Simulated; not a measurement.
{"formula": "WNi12Al3", "space_group": "P4/mmm", "property": "electric field gradients and quadrupole couplings", "method": {"name": "r²SCAN", "program": "our DFT code", "known_error": "In our tests on 74 crystals, none a known magnet or with a U, 83 quadrupole couplings lay typically 10% from the measured ones, but small ones can be far off, and in four salts with nearly degenerate d orbitals Fe's Mössbauer splittings were mostly 1.6 to 3 times too large."}, "notes": ["The gradients are for atoms at rest. Vzz is the tensor's principal value of largest size. A coupling is the size of eQVzz/h, for the isotope's tabulated quadrupole moment Q (Stone, IAEA, INDC(NDS)-0833, 2021). A site's number counts its element's sites in the structure's order.", "Spin–orbit coupling is left out, which can move the gradients at and beside W. In our tests it moved some heavy elements' by next to nothing, and Bi's in Bi₂Se₃ by over half.", "We haven't compared a gradient at W with measurement, so the known error doesn't cover it.", "The gradients are those of the magnetic state, whose order, uneven filling of the orbitals or slight distortion can give a site a gradient or an asymmetry that the structure's symmetry forbids. Where it makes a site's atoms differ, the largest is given. An NQR line leaves out the hyperfine field of that order, which would split it."], "caution": "Some of these results are doubtful; see the notes after them.", "structure": {"cell": {"a": 3.552, "c": 14.101}, "sites": [["W", "1a", 0, 0, 0], ["Ni", "1c", 0.5, 0.5, 0], ["Ni", "1d", 0.5, 0.5, 0.5], ["Ni", "2h", 0.5, 0.5, 0.2509], ["Ni", "4i", 0, 0.5, 0.1254], ["Ni", "4i", 0, 0.5, 0.3769], ["Al", "1b", 0, 0, 0.5], ["Al", "2g", 0, 0, 0.2564]], "relaxed_in": "r²SCAN", "starting_structure": "a calculated one from the Alexandria database"}, "values": {"sites": {"W": {"Vzz_1e21_V_per_m2": 4.22, "asymmetry": 0.0}, "Ni1": {"Vzz_1e21_V_per_m2": -3.34, "asymmetry": 0.0, "isotope": "61Ni", "quadrupole_coupling_size_MHz": 13.1, "highest_NQR_line_MHz": 6.54}, "Ni2": {"Vzz_1e21_V_per_m2": -0.38, "asymmetry": 0.0, "isotope": "61Ni", "quadrupole_coupling_size_MHz": 1.48, "highest_NQR_line_MHz": 0.739}, "Ni3": {"Vzz_1e21_V_per_m2": -3.31, "asymmetry": 0.0, "isotope": "61Ni", "quadrupole_coupling_size_MHz": 13.0, "highest_NQR_line_MHz": 6.49}, "Ni4": {"Vzz_1e21_V_per_m2": -3.3, "asymmetry": 0.16, "isotope": "61Ni", "quadrupole_coupling_size_MHz": 12.9, "highest_NQR_line_MHz": 6.48}, "Ni5": {"Vzz_1e21_V_per_m2": -2.09, "asymmetry": 0.28, "isotope": "61Ni", "quadrupole_coupling_size_MHz": 8.19, "highest_NQR_line_MHz": 4.15}, "Al1": {"Vzz_1e21_V_per_m2": 0.02}, "Al2": {"Vzz_1e21_V_per_m2": 0.12, "asymmetry": 0.0, "Vzz_axis": "along c", "isotope": "27Al", "quadrupole_coupling_size_MHz": 0.432, "highest_NQR_line_MHz": 0.13}}}, "ground_state": {"method": "r²SCAN", "program": "our DFT code", "energy_above_hull_meV_per_atom": 1, "magnetic_order": "ferromagnetic", "kind_of_order_is_decided_in_this_method": false}, "notes_on_the_results": {"notes": ["At Al1, a coarser mesh of k-points changes the gradient by 41%.", "By Löwdin's projections, Al1's p orbital along the axis of Vzz holds 0.83 electrons, and the two across it 0.84 each on average; Al2's p orbital along the axis of Vzz holds 0.87 electrons, and the two across it 0.85 each on average. These counts move charge from anions to cations, so they compare only between sites with like neighbours, and to about 0.03 electron. In our tests an imbalance of under 0.2 electron followed the gradient poorly.", "The gradient at Ni1, Ni2, Ni3, Ni4 and Ni5 is less sure than the known error says. In our repeats of gradients over 0.3 × 10²¹ V/m² that passed our other checks, our DFT code's and VASP's sizes differed by over a quarter at 17 of 48 sites of Ni and 12 of 44 of Ir, against 4% of all others.", "At W, Ni1, Ni2, Ni3, Ni4 and Ni5, a coarser mesh of k-points may change the gradient by up to a quarter, or by 0.04 × 10²¹ V/m² where it is small.", "At Al1 the asymmetry comes out as 0.00, with Vzz along c, and 27Al's coupling and highest NQR line as 0.074 and 0.022 MHz. Only Vzz is given as a value, and it shows only that the gradient is near zero, since in a metal so small a one may be mostly the k-mesh's noise.", "The remaining notes are on the crystal's structure and ground state.", "The magnetic order is undecided, since the lowest states are too close to rank with confidence. DFT often gives a metal weak moments that the real one lacks, so this one's may not be real."]}, "run_times": {"this_property": ["Our DFT code, r²SCAN single point with electric field gradients, 2 runs (16 atoms, spin-polarised): 36 s (484 k-points) and 73 s (1,014 k-points) on 16 vCPUs (AMD EPYC).", "Our DFT code, r²SCAN single point (16 atoms, 1,352 k-points, spin-polarised): 86 s on 16 vCPUs (AMD EPYC).", "Together these used 52 vCPU-minutes."]}}